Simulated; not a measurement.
{"formula": "SrCuAu4Al2", "space_group": "R-3m", "property": "Bader charges", "method": {"name": "r²SCAN, with Bader's analysis of the density", "program": "our DFT code", "known_error": "In our tests on over 100 crystals, our DFT code's and VASP's mean charges of an element differed by 0.01 e in the median, and by about 0.3 e at most, in perchlorates, where our DFT code's match a calculation with all the electrons."}, "notes": ["Sites are numbered by element in the order of the structure's list, and are given only where an element's atoms differ by 0.05 e or more.", "A Bader charge is not an oxidation state: in a salt it's usually smaller, and in an alloy it also counts how the atoms share the space.", "Our own script averages the atoms' charges, and gives any maximum of the density on a bond between two like atoms of a non-metal or metalloid to those atoms.", "Electrons between the atoms, as in an electride, count as an atom's unless the density has a maximum there.", "The values leave out spin–orbit coupling."], "structure": {"cell": {"a": 4.361, "c": 28.256}, "sites": [["Sr", "3a", 0, 0, 0], ["Cu", "3b", 0, 0, 0.5], ["Au", "6c", 0, 0, 0.1362], ["Au", "6c", 0, 0, 0.4066], ["Al", "6c", 0, 0, 0.2342]], "relaxed_in": "r²SCAN", "starting_structure": "a calculated one from the Alexandria database"}, "values": {"mean_charges_e": {"Sr": 1.45, "Cu": 0.32, "Au": -1.32, "Al": 1.76}, "charges_of_unlike_sites_e": {"Au1": -1.02, "Au2": -1.63}, "mean_basin_volumes_Å3": {"Sr": 19.6, "Cu": 10.8, "Au": 26.9, "Al": 8.6}}, "ground_state": {"method": "r²SCAN", "program": "our DFT code", "energy_above_hull_meV_per_atom": 89, "magnetic_order": "none"}, "run_times": {"this_property": ["Our DFT code, r²SCAN single point with Bader charges (8 atoms, 722 k-points): 35 s on 4 vCPUs (Intel Xeon)."]}}